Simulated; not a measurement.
{"formula": "Hf3Si2", "space_group": "P4/mbm", "property": "relaxed structure and ground state", "method": {"name": "r²SCAN+D3", "program": "dft", "in_general": "The crystal is relaxed with density functional theory in a plane-wave PAW code, using r²SCAN+D3, with spin. That is r²SCAN, a meta-GGA functional, with the D3(BJ) correction for dispersion forces. DFT starts from a learned potential's guess (PET-MAD or PET-OMat) where that lies near the starting structure, and from the starting structure too where the guess goes far. A few collinear magnetic orders are tried wherever a moment survives, and the relaxation keeps the starting symmetry unless such an order lowers it. All this is at 0 K, for perfectly ordered crystals, without zero-point energy, spin–orbit coupling or a Hubbard U. D3 adds an attraction between pairs of atoms, whose strength goes by their elements and their numbers of neighbours. It is used with Becke–Johnson damping and without its three-body term. D4 has one, but its pair terms differ too, since they depend on charges and have other fitted numbers. In the binding between layers, chains or molecules, that difference outweighed the triples in about half of 38 crystals that we compared. For some elements the pairs' strength can change abruptly with the number of neighbours, which put steps of up to 75 meV per atom in the energies of their measured crystals as we scaled the cells. Such steps turned up with Cr, Mn, Fe, Co, Ni, Ge, Mo, Tc, Ru, Pd, In, Sn, W, Re, Tl and Pb, though seldom with some of them."}, "structure": {"cell": {"a": 6.975, "c": 3.634}, "sites": [["Hf", "2a", 0, 0, 0], ["Hf", "4h", 0.1734, 0.6734, 0.5], ["Si", "4g", 0.3765, 0.8765, 0]], "relaxed_in": "r²SCAN+D3", "starting_structure": "a calculated one from the Materials Project", "before_relaxation": {"space_group": "P4/mbm", "cell": {"a": 6.99, "c": 3.663}, "sites": [["Hf", "2a", 0, 0, 0], ["Hf", "4h", 0.1732, 0.6732, 0.5], ["Si", "4g", 0.3764, 0.8764, 0]]}}, "values": {"volume_Å3_per_atom": 17.68, "density_g_per_cm3": 11.11, "formation_energy_eV_per_atom": -0.882, "band_gap_eV": 0.0, "magnetic_order": "none"}, "notes_on_the_results": {"notes": ["Relaxed Hf₃Si₂: space group P4/mbm, 10 atoms in the primitive cell, 17.68 Å³ per atom, 11.11 g/cm³", "Neighbours: Hf1 has 4 Si at 2.76 Å and 10 Hf (8 at 3.16 and 2 at 3.63 Å). Hf2 has 6 Si (2 at 2.70 and 4 at 2.78 Å) and 11 Hf at 3.16 to 3.65 Å. Si has 1 Si at 2.44 Å and 8 Hf (2 at 2.70, 2 at 2.76 and 4 at 2.78 Å).", "Formation energy: −0.882 eV per atom, from hcp Hf (space group P6_3/mmc) and Si (space group Fd-3m).", "Magnetism: no moments. No lower state came from starting with parallel or opposed spins. The first, coarse run had moments, which died in the relaxation.", "Band gap (r²SCAN+D3): none, so it is a metal. The density of states at the Fermi level, averaged over about 0.1 eV, is 0.64 per eV per atom."]}, "run_times": {"this_calculation": ["r²SCAN+D3 single point, 10 runs: from 10 s (10 atoms, 192 k-points, light settings) to 54 s (20 atoms, 96 k-points, spin-polarised, light settings) on 4 vCPUs (AMD EPYC), summing to 3.9 min.", "r²SCAN+D3 single point, 3 runs (spin-polarised, light settings): from 7 s to 11 s (both of those: 10 atoms, 180 k-points) on 16 vCPUs (AMD EPYC), summing to 27 s.", "r²SCAN+D3 relaxation, 2 runs (10 atoms, 216 k-points, spin-polarised, 5 steps): 10 to 27 s each on 16 vCPUs.", "r²SCAN+D3 single point with band energies (10 atoms, 252 k-points, bands at 138 k-points): 6 s on 16 vCPUs (AMD EPYC).", "s-dftd3, D3 dispersion energies at several volumes (10 atoms): 1 s on 4 vCPUs (Intel Xeon).", "Together these used 34 vCPU-minutes."]}}